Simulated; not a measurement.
{"formula": "ZrRh3", "space_group": "Pm-3m", "property": "the elastic constants, and the bulk, shear and Young's moduli", "method": {"name": "small strains, starting from the crystal as relaxed in r²SCAN", "program": "our DFT code", "run_in": "r²SCAN", "as_run": ["Our DFT code strained the relaxed crystal, in r²SCAN."], "in_general": "The cell is strained slightly along each independent direction, its atoms are relaxed, and the elastic constants are read from the stresses, in the ground state's own method and magnetic order. The moduli are Hill's means for a dense polycrystal at 0 K. They say how a perfect crystal gives at first, and nothing of when it yields or breaks. Our DFT code, VASP or ABINIT gives the forces and stresses, and our own scripts fit the constants to them. Outside our DFT code they also relax the atoms, and they correct VASP's stress for its cutoff."}, "notes": ["Our DFT code strained the relaxed crystal, in r²SCAN."], "values": {"bulk_modulus_in_GPa": 230, "shear_modulus_in_GPa": 121, "Young's_modulus_in_GPa": 308}, "structure": {"cell": {"a": 3.93}, "sites": [["Zr", "1a", 0, 0, 0], ["Rh", "3c", 0, 0.5, 0.5]], "relaxed_in": "r²SCAN", "starting_structure": "a measured one from the Crystallography Open Database"}, "notes_on_the_results": {"notes": ["Elastic constants in GPa (atoms relaxed under strains of about 2%): C₁₁ = 345, C₁₂ = 173, C₄₄ = 151.", "A polycrystal, by Hill's mean: bulk modulus 230 GPa, shear modulus 121 GPa, Young's modulus 308 GPa, Poisson's ratio 0.28."]}, "run_times": {"this_calculation": ["Our DFT code, r²SCAN relaxation in a fixed cell for the elastic constants, 2 runs (4 atoms, 19×19×19 k-mesh, 1 step): 14 to 15 s each on 16 vCPUs (AMD EPYC)."]}}